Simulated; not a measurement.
{"formula": "Y4PdZn", "space_group": "F-43m", "property": "orbital make-up of the electronic states", "method": {"name": "r²SCAN, with Löwdin's projections of the states", "program": "our DFT code", "known_error": "In our tests on 61 crystals, our DFT code and VASP agreed within 0.05 eV on a centre and 1 point on a share nine times in ten, but another choice of orbitals often changes a share by 10 to 60% of itself, and typically moves a centre by 0.1 eV, or by 0.3 for an early metal's d and 0.7 for a metal's p."}, "notes": ["Our DFT code projects the states on free atoms' orbitals, made orthogonal by Löwdin's method, and our own script averages over energy, so counts and shares are approximate.", "A shell's centre is the mean energy of the middle 80% of its filled states, over all its element's atoms, and its marks are the means around their 10% and 90% points. Its count includes its share of the bonds, so a formally empty shell has one too.", "In our tests against measurement (in arXiv:1505.05245 and arXiv:2007.11150), r²SCAN put the d states of Zn and Cd 1.6 to 3.2 eV too high.", "Energies are from the Fermi level, and states are counted down to −12 eV, or −17 for Y 4d and Zn 3d. A shell may have gaps between its marks, so its centre is a mean and needn't be a level. Weight in a distant band can pull a mark far out, and the centre too.", "Densities of states are of both spins, and are converged to about 5%, except beside narrow peaks and in dips. Those at the Fermi level are averaged over about 0.1 eV, so beside a steep edge they take in its tail.", "The rest of the states lies in shells that aren't named, such as most elements' outer s, or in no orbital, as between the atoms. Most metals' empty p shells aren't projected on, so their neighbours' counts and shares take in part of that weight.", "The d shell of Y is wide enough to take in part of the neighbours' states, so its weight in the filled states and at the Fermi level can be too high."], "values": {"filled_shells": {"Y 4d": {"electrons_per_atom": 2.1, "centre_eV": -1.36, "lower_mark_eV": -3.8, "upper_mark_eV": -0.2}, "Pd 4d": {"electrons_per_atom": 9.2, "centre_eV": -3.74, "lower_mark_eV": -4.1, "upper_mark_eV": -3.2}, "Zn 3d": {"electrons_per_atom": 9.9, "centre_eV": -6.89, "lower_mark_eV": -7.0, "upper_mark_eV": -6.8}}, "states_at_the_fermi_level_per_eV_per_atom": 0.83, "mean_states_per_eV_per_atom_in_ranges_from_the_fermi_level": {"−1.5 to 0 eV": 0.77, "−0.3 to 0 eV": 0.99, "0 to 0.3 eV": 0.8, "0 to 1.5 eV": 1.02}, "shares_at_the_fermi_level_percent": {"Y 4d": 71, "Pd 4d": 2, "the rest": 27}, "states_at_the_fermi_level_per_eV_per_atom_of_its_element": {"Y 4d": 0.89, "Pd 4d": 0.11, "Zn 3d": 0.011}}, "structure": {"cell": {"a": 13.533}, "sites": [["Y", "16e", 0.1099, 0.1099, 0.1099], ["Y", "24f", 0.3153, 0, 0], ["Y", "24g", 0.5597, 0.25, 0.25], ["Pd", "16e", 0.8964, 0.8964, 0.8964], ["Zn", "16e", 0.331, 0.331, 0.331]], "relaxed_in": "r²SCAN", "starting_structure": "a calculated one from the Alexandria database"}, "ground_state": {"method": "r²SCAN", "program": "our DFT code", "energy_above_hull_meV_per_atom": 24, "magnetic_order": "none"}, "notes_on_the_results": {"notes": ["Within 1.5 eV of the Fermi level the density of states, per eV and atom and averaged over about 0.1 eV, is highest (1.32) at +0.65 eV. Within 1.5 eV of the Fermi level it is lowest (0.38) at −1.35 eV."]}, "run_times": {"this_property": ["Our DFT code, r²SCAN single point with density of states (24 atoms, 5×5×5 k-mesh, 9×9×9 k-mesh for the density of states): 2.3 min on 16 vCPUs (Intel Xeon)."]}}